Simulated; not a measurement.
{"formula": "Sc3GaO6", "space_group": "R-3", "property": "electric field gradients and quadrupole couplings", "method": {"name": "r²SCAN", "program": "dft", "known_error": "In our tests on 74 crystals, 83 quadrupole couplings of various elements lay typically 10% from the measured ones, and within 25% four times in five, though small ones can be far off."}, "notes": ["The gradients are for atoms at rest. Vzz is the tensor's principal value of largest size. A coupling is the size of eQVzz/h, for the isotope's tabulated quadrupole moment Q (Stone, IAEA, INDC(NDS)-0833, 2021). A site's number counts its element's sites in the structure's order.", "The remaining notes are on the crystal's structure and ground state.", "The gap in r²SCAN is typically 20 to 30% too narrow, by our tests."], "caution": "The crystal's structure or ground state is in some doubt; see the notes after the results.", "values": {"sites": {"Sc": {"Vzz_1e21_V_per_m2": -3.2, "asymmetry": 0.55, "isotope": "45Sc", "quadrupole_coupling_size_MHz": 17.0, "highest_NQR_line_MHz": 3.53}, "Ga1": {"Vzz_1e21_V_per_m2": -1.97, "asymmetry": 0.0, "Vzz_axis": "along c", "isotope": "69Ga", "quadrupole_coupling_size_MHz": 8.13, "highest_NQR_line_MHz": 4.06}, "Ga2": {"Vzz_1e21_V_per_m2": 2.73, "asymmetry": 0.0, "Vzz_axis": "along c", "isotope": "69Ga", "quadrupole_coupling_size_MHz": 11.3, "highest_NQR_line_MHz": 5.65}, "O1": {"Vzz_1e21_V_per_m2": 3.02, "asymmetry": 0.32, "isotope": "17O", "quadrupole_coupling_size_MHz": 1.87, "highest_NQR_line_MHz": 0.55}, "O2": {"Vzz_1e21_V_per_m2": 2.47, "asymmetry": 0.58, "isotope": "17O", "quadrupole_coupling_size_MHz": 1.53, "highest_NQR_line_MHz": 0.434}}}, "structure": {"cell": {"a": 8.772, "c": 10.228}, "sites": [["Sc", "18f", 0.0421, 0.2674, 0.2057], ["Ga", "3a", 0, 0, 0], ["Ga", "3b", 0, 0, 0.5], ["O", "18f", 0.0253, 0.2076, 0.4006], ["O", "18f", 0.0272, 0.1867, 0.8791]], "relaxed_in": "r²SCAN", "starting_structure": "a calculated one from the Alexandria database"}, "ground_state": {"method": "r²SCAN", "program": "dft", "energy_above_hull_meV_per_atom": 11, "magnetic_order": "none"}, "notes_on_the_results": {"notes": ["By Löwdin's projections, Ga1's p orbital along the axis of Vzz holds 0.47 electrons, and the two across it 0.46 each on average; Ga2's p orbital along the axis of Vzz holds 0.44 electrons, and the two across it 0.47 each on average. These counts move charge from anions to cations, so they compare only between sites with like neighbours, and to about 0.03 electron. So small an imbalance says little about the gradient.", "The remaining notes are on the crystal's structure and ground state.", "Learned potentials relaxed some other structures of this formula and put them higher, and DFT didn't calculate them, so one may still be lower."]}, "run_times": {"this_property": ["r²SCAN single point with electric field gradients (20 atoms, 196 k-points): 4 s on 16 vCPUs (AMD EPYC).", "r²SCAN single point (20 atoms, 196 k-points): 4 s on 16 vCPUs (AMD EPYC).", "Together these used 2.1 vCPU-minutes."]}}